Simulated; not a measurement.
{"formula": "Lu2SiO5", "space_group": "P2_1/c", "property": "point defect", "of": {"defect": "O vacancy", "site": ["O", "4e", 0.3993, 0.704, 0.5031]}, "method": {"name": "DD-RSH-CAM supercell at one k-point, with the atoms held where r²SCAN left them after a search in PBEsol, and corrected for its size", "program": "VASP 6.6.1, with our DFT code for the band gap and the permittivities, and pydefect 0.10.1 for the correction", "known_error": "Seven anion vacancies' levels were 0.2 eV from measured ones on average."}, "notes": ["Charges from +2 to 0 were calculated, in a supercell of 128 atoms whose images lie 12.1 Å apart. There, at one mean-value k-point, away from Γ, VASP relaxed eight defect structures with PBEsol, and then, with r²SCAN, the best at each charge that the defect held. A relaxation stops, often at its first step in the second functional, once it is predicted to gain under 4 meV more in the first or 8 meV in the second, and that gain is counted. One that runs out of steps may have up to 50 meV left. The size correction (after Kumagai and Oba) uses a static permittivity of 10.6 to 12.7 by axis. Of three sites it is on the one that is lowest at a charge of +2, by 0.03 and 0.60 eV in PBEsol. Its other charges were started only there, and on another site its levels may differ. Of the five sites that O has, only three were calculated.", "Only the nearest neighbours are listed, so longer bonds may be left out.", "In our tests on nine oxides of Zn, Cd or main-group metals, DD-RSH-CAM's gap was always wider than the measured one, by 0.7 eV on average. So this gap may be too wide, and levels may lie nearer one edge or both than is given.", "The remaining notes are on the crystal's structure and ground state.", "A real form can lie above another if it is made at high pressure or temperature. DFT can also misrank two forms, as r²SCAN puts rutile above anatase, and hcp Co above bcc.", "The gap in r²SCAN is typically 20 to 30% too narrow, by our tests."], "caution": "Some of these results are doubtful; see the notes after them.", "structure": {"cell": {"a": 9.044, "b": 6.636, "c": 6.609, "beta": 101.55}, "sites": [["Lu", "4e", 0.0328, 0.1187, 0.2296], ["Lu", "4e", 0.3557, 0.141, 0.0082], ["Si", "4e", 0.2978, 0.5966, 0.0002], ["O", "4e", 0.1081, 0.1216, 0.925], ["O", "4e", 0.1152, 0.6455, 0.9769], ["O", "4e", 0.2884, 0.0599, 0.3023], ["O", "4e", 0.3565, 0.0632, 0.6842], ["O", "4e", 0.3993, 0.704, 0.5031]], "relaxed_in": "r²SCAN", "starting_structure": "a measured one from the Crystallography Open Database"}, "values": {"host_band_gap_eV": 8.0, "stable_charges": [2, 0], "further_charges_may_be_stable": true, "transition_levels": [{"charges": "+2/0", "above_valence_band_eV": 4.67, "below_conduction_band_eV": 3.33}]}, "ground_state": {"method": "r²SCAN", "program": "our DFT code", "energy_above_hull_meV_per_atom": 19, "magnetic_order": "none"}, "notes_on_the_results": {"notes": ["VASP then ran DD-RSH-CAM on three of the defect's structures and on the perfect cell, with the atoms held. Those are the states that were stable in r²SCAN or might become so, and the hybrid hasn't tested any other charge. The valence-band top is the perfect cell's highest level, moved by r²SCAN's step from its k-point to the true top, and the gap of 8.0 eV is DD-RSH-CAM's by our DFT code. DD-RSH-CAM's share of exact exchange falls from 100% at short range to 29% at long range, which is the inverse of the crystal's electronic permittivity, and is half way between at 0.3 Å.", "As the Fermi level rises through the gap, the defect's charge goes from +2 to 0. (+2/0) lies 4.67 eV above the valence-band top and 3.33 eV below the conduction-band bottom. It takes more than one electron at once (negative U), and there the charge +1 lies 0.56 eV higher. No negative state was found to be stable in the gap.", "Counting from the valence-band top, the study from r²SCAN's energies, in HSE06's gap of 6.3 eV, has (+2/0) at 3.39 eV. That puts (+2/0) 2.95 eV below HSE06's conduction-band bottom.", "At a charge of +2, one O atom nearby moves 2.3 Å, to lie between two empty sites, and then has 1 Si at 1.60 Å and 2 Lu at 2.19 to 2.41 Å, while one other O atom moves 2.2 Å towards the site. At a charge of 0, its nearest Si (at first 1.61 Å away) moves about 0.15 Å inwards.", "No run was made at a negative charge, since the search stops where PBEsol shows no level of the defect's own for more electrons, so such a state isn't ruled out.", "The remaining notes are on the crystal's structure and ground state.", "The crystal lies 19 meV per atom above another structure of this formula, a measured one (COD 2300211) in space group C2/c."]}, "run_times": {"this_property": ["Our DFT code, r²SCAN DFPT permittivity and Born charges with their ground state (32 atoms, 24 k-points, further k-points of its own for the field's response): 34 s on 16 vCPUs (AMD EPYC).", "Our DFT code, RPA@r²SCAN dielectric matrix at one q-point with its ground state (32 atoms, 2 k-points, 1,621 empty bands, 150 eV screening cutoff): 1.7 min on 16 vCPUs (Intel Xeon).", "Our DFT code, DD-RSH-CAM single point (32 atoms, 18 k-points): 2.4 min on 16 vCPUs (Intel Xeon).", "Our DFT code, DD-RSH-CAM's screened stand-in single point with band energies (32 atoms, 18 k-points, bands at 2 k-points): 3.6 min on 16 vCPUs (AMD EPYC).", "Our DFT code, r²SCAN single point (32 atoms, 24 k-points): 24 s on 4 vCPUs (AMD EPYC).", "Our DFT code, HSE06 single point with band energies (32 atoms, 18 k-points, bands at 2 k-points): 2.9 min on 16 vCPUs (AMD EPYC).", "Our DFT code, r²SCAN single point with band energies (32 atoms, 54 k-points, bands at 4 k-points): 13 s on 16 vCPUs (AMD EPYC).", "Our DFT code, r²SCAN DFPT Γ-point phonons, permittivity and Born charges with their ground state (32 atoms, 24 k-points, further k-points of its own for the field's response): 2.2 min on 16 vCPUs (AMD EPYC).", "pydefect, finite-size charge corrections, 10 runs: 2 to 3 s each on 4 vCPUs, summing to 22 s.", "Its runs, timed or not, include those on the perfect crystal, and the semilocal search for the defect's structures."]}}